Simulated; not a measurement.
{"film": "amorphous In–Ga–Zn oxide (In:Ga:Zn = 1:3:2)", "defect": "an added H₂ molecule", "series": "H₂ molecules in amorphous In–Ga–Zn oxide (In:Ga:Zn = 1:3:2), from site to site", "method": "Plane-wave PAW DFT in our DFT code, at the one k-point (¼, ¼, ¼) and at the film's own fixed lattice. r²SCAN found the structures, with the middle of a smooth cutoff at 330 eV in the searches and then at 540 eV. HSE06, DD-PBE0 and HISS are single points at those structures, at 510 eV. DD-PBE0 has 1/ε∞ = 0.294 of exact exchange, by the film's calculated ε∞, and HISS is a double range-separated hybrid. An even number of electrons was relaxed without spin, and then tested for a lower magnetic state in r²SCAN, but in the hybrids only at saddles with a narrow gap. \"HSE06, relaxed\" is no single point, but has each structure converged again in HSE06. At each charge DFT relaxed starting structures about the site, and for a full shell that stayed there a learned potential proposed more. The lowest form at the site was taken, which needn't be the lowest in the cell. Where hops were searched, it then settled, step by step, into any lower minimum that it reaches with its electrons kept, either over less than 0.2 eV or, if that minimum is no hop away, by a way no higher than its lowest hop. Values are for the settled form unless they say otherwise. Only intact H₂ was searched, and a split pair may lie lower. Its turning is treated as a harmonic vibration, which is crude in a wide void. A formation energy has the Fermi level at the conduction edge, counts O from ½O₂ and H from ½H₂ at rest, and has Kumagai and Oba's correction for a charge's images. A level (q/q′) is the Fermi level at which those charges tie. Levels are counted from the same method's conduction edge in the perfect cell, with its atoms at rest, so a negative one is in the gap and a positive one in the band. That edge is at Γ, from a 2×2×2 mesh. Electrons that spread over more than a quarter of the atoms are the band's, and give no value. Atoms' shares and charges, lengths and harmonic wavenumbers are r²SCAN's. A free energy adds the ideal gas and three modes for each atom that comes or goes, and no other change in the film's vibrations or edges. To see whether the glass itself had relaxed, each full shell's form was undone, with any missing O put back in the best of up to 25 holes. A form one hop away wasn't, and may include such a gain. It's the end of one of the lowest few hops, and others may end lower. In, Ga and Zn count as bonded to O within 2.65, 2.35 and 2.5 Å, and to H within 2.45, 2.2 and 2.25. A bond to O is broken or made if it passes that by 0.15 Å on both sides. Coordinates are in Å from the O, the vacant site, the H or the middle of two H.", "film's_making": "The film is modelled by 8 cubic, periodic and stoichiometric cells of 168 atoms, with no surface and no hydrogen of their own. A learned potential cooled each from a melt, at 10 K/ps from 1,900 to 700 K, at no pressure. r²SCAN relaxed the cells to zero pressure, though a cube keeps a shear stress of about 1 GPa, and aged them: it put a vacancy (neutral, and +2) or a proton at each O, or a hydride beside each metal atom, relaxed, undid that and relaxed again, and kept any form that was over 0.04 eV lower with no O–O or metal–metal bond. A wider search can still find lower ones. A sputtered or ALD film isn't made so, and its structure may differ.", "known_errors": "At 34 sites r²SCAN's search was repeated with twice the effort and another seed. Of their 60 forms, 49 kept their energy within 0.05 eV. Seven came out lower, by up to 0.4 eV (about 30% of r²SCAN's gap), and four higher, by up to 0.75. Forms in five compositions were relaxed again in cells eight times as large, in r²SCAN at the lower cutoff and with no new search. Some bare vacancies then gave their electrons to the band, and fell by 0.4 to 1.5 eV (30% of r²SCAN's gap or more), so the small cell can hold forms that a film wouldn't. They were all three neutral ones whose filled level lay within 0.3 eV of the conduction edge, three of 13 from there to 0.7, and seven of nine at +1 within 0.6, but none of 13 deeper forms. With electrons kept at the defect, 39 levels moved by 0.05 eV (root mean square; 4% of that gap), and 81 formation energies by 0.06, but 20 others, in which more than five atoms move over 0.5 Å, by 0.18 (15%). At the same structures, 16 r²SCAN levels differed in VASP by 0.04 eV, and 40 formation energies by 0.07 (root mean squares; 3 and 5% of the gap). From each method's conduction edge, 29 levels lay on average 0.57 eV higher in r²SCAN than in the RPA with G₀W₀'s edge, and 0.40 higher in HSE06 (19 and 14% of G₀W₀'s gap). DD-PBE0's and HISS's differed from the RPA's by 2 and 5% of it (root mean squares), though their gaps are 17% wider.", "lab_check": "We found no measured energy of H₂ in such a film, so that is unchecked. In crystalline ZnO, r²SCAN's harmonic H–H stretch was 1.4% under the one that measured lines imply.", "cell": {"atoms": "In12 Ga36 Zn24 O96", "side_Å": 12.92, "film's_density_g/cm³": 5.48}, "site": "cell 4, site 124, an O that was chosen beside its cell's widest void", "cell's_gap_eV": {"r²SCAN": 1.77, "HSE06": 2.94, "DD-PBE0": 4.08, "HISS": 3.84, "HSE06, relaxed": 2.99}, "charges": [{"charge": "0", "starting_structures": "33", "hydrogen_is": "H₂", "hydrogen": [{"nearest_O_Å": 2.575, "other_H_Å": 0.746, "Bader_charge_e": 0.0}, {"nearest_O_Å": 2.459, "other_H_Å": 0.746, "Bader_charge_e": -0.01}], "from_the_chosen_site_Å": 2.91, "film's_change": {"furthest_move": "O by 0.04 Å"}, "atoms_within_3.5_Å_xyz": "H -0.11 -0.34 -0.10; H 0.11 0.34 0.10; O 0.30 2.79 -0.08; O 2.17 -1.82 -0.39; O -1.55 1.33 2.01; O 1.50 1.05 -2.25; O -1.92 -1.81 -1.19; In 2.76 0.11 -0.91; O -1.60 -1.71 1.76; Zn -2.40 -0.13 -1.84; O 2.71 1.17 0.92; O 1.44 -1.40 2.52; Ga -1.10 2.84 1.07; O -1.18 0.97 -2.93; Zn -2.91 -0.08 1.61; In 0.01 2.53 -2.22", "H's_wavenumbers_cm⁻¹": [4338, 482, 384, 364, 312, 241], "formation_energy_eV": {"r²SCAN": 0.01, "HSE06": 0.12, "DD-PBE0": 0.11, "HISS": 0.07, "HSE06, relaxed": 0.12}, "to_add_for_a_free_energy_eV": {"for its H, against 0.05 bar of H₂": {"100 °C": 0.57, "250 °C": 0.77, "400 °C": 0.96}}}], "note_on_the_runs": "A run of rough relaxations has up to four, with the time of all and the steps of the longest.", "run_times": ["rough r²SCAN relaxations of a search, in our DFT code, 10 runs (168 to 170 atoms): 40 to 628 s each on 8 vCPUs (AMD EPYC, Intel Xeon).", "relaxations with a learned potential, and not DFT (170 atoms): 6 s on one shared H100.", "r²SCAN relaxation and single point, in our DFT code (170 atoms): 244 s on 8 vCPUs (AMD EPYC).", "single points in HSE06, DD-PBE0, HISS, with the search for lower states, in our DFT code, 2 runs (168 to 170 atoms): 45 to 49 s each on one H200.", "HSE06 relaxation and single point, in our DFT code, 2 runs (168 to 170 atoms): 21 to 36 s each on one H200.", "r²SCAN force constants by finite differences, in our DFT code (170 atoms): 497 s on 8 vCPUs (AMD EPYC).", "the molecule H₂ in each method, in our DFT code (2 atoms): 68 s on one H200.", "rough r²SCAN relaxations of a search, in our DFT code (168 atoms): 7 s on one H200.", "r²SCAN relaxation and single point, in our DFT code (168 atoms): 17 s on one H200.", "single points in r²SCAN, HSE06, DD-PBE0, HISS, with the search for lower states, in our DFT code (168 atoms): 129 s on one H200.", "single points in HSE06, with the search for lower states, in our DFT code (168 atoms): 38 s on one H200."]}